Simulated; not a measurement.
{"title": "A matched pair for the selective deposition of Mo: MoO₂Cl₂, with BuPO₃H₂ as the inhibitor, on Pt(111) and on HfO₂", "precursor": "MoO₂Cl₂ [dichlorodioxomolybdenum]", "inhibitor": "BuPO₃H₂ [butylphosphonic acid]", "co-reactant": "H₂ [hydrogen]", "series": ["Selective deposition: MoO₂Cl₂ [dichlorodioxomolybdenum], after BuPO₃H₂ [butylphosphonic acid], on two surfaces. The first is each member in turn, and the second is amorphous HfO₂ with 6.7 OH per nm²", "Selective deposition: MoO₂Cl₂ [dichlorodioxomolybdenum], after each inhibitor, on two surfaces. The first is bare Pt(111), and the second is amorphous HfO₂ with 6.7 OH per nm²"], "method": "Plane-wave PAW DFT, on periodic slabs. Learned potentials quenched any glass and proposed the poses and paths, and r²SCAN+rVV10 refined the lowest, so it gives the structures, bond lengths and charges. The other functionals' energies are single points on those structures, with hybrids only where the slab has a gap. A lower pose or path may exist, and only a few sorts of first reaction were searched. On a layer those were up to three sorts at what is left of the surface, and one attack on the inhibitor.", "known_errors": "Such calculations failed our test of whether they predict a measured selectivity. A kinetic rule, which we fixed beforehand, turned their energies into a call of growth on one surface, on the other, or with no selectivity. It was right for 22 of 50 published cases (44%), where always saying “no selectivity” is right for 25. Of the 25 selective cases it got 6 and had 3 backwards, and it called 9 of the other 25 selective. Where all the functionals agreed it was right for 19 of 38. On 24 further cases it got 11, as does that same guess. This tests the slabs, the energies and that rule together, and says nothing of any one energy's accuracy. The simpler comparisons of rates that are given here weren't tested themselves, and neither they nor the methods' agreement should be read as a forecast of whether or where a film grows. Each surface is one small, ideal patch, which is taken to stay as it is. A rate is that of the most reactive site that was found, however scarce, so a face with few such sites can seem as reactive as one with many. Steps, grain boundaries, dirt, later reactions, the precursor's decomposition in the gas and the growth of nuclei are left out, so a ratio of first steps' rates isn't a film's selectivity. This method's transition states missed our check against measurements: r²SCAN+rVV10 put 18 of 19, mostly of small molecules on silicon and metals, lower against the gas than experiments do, and was off by 0.38 eV on average (76% of their mean size, or 3.7 decades in a rate at 250 °C), and rev-vdW-DF2 by 0.30 eV (59%). A second check judged r²SCAN+rVV10's mean errors by pass marks that we fixed beforehand. Its measurements are mostly of small molecules, and its desorptions mostly of weakly bound ones, near 200 K. The 55 free-energy barriers to desorption from metals were 22% off, mostly too high, which passes, but is no better than guessing one value for all (rev-vdW-DF2 was 30% off, mostly too low, and misses). Without Au and Ag r²SCAN+rVV10's error is 32%, which would miss. The 31 on bare oxides and graphite were 18% off, which passes (rev-vdW-DF2 was 29% off, and misses). The 20 prefactors of desorption were 1.5 decades off, mostly too high, which only just passes, but is no better than guessing one value for all. The 16 free-energy barriers to a first reaction on metals were 26% off, mostly too low, which misses (rev-vdW-DF2 was 26% off, mostly too low, and misses). The 14 free-energy barriers to a layer's decomposition on metals were 51% off, mostly too high, which misses, and is no better than guessing one value for all (rev-vdW-DF2 was 50% off, and misses). The worst was four times too high, in a perfect layer that left its fragments no free site, and 3 more layers gave no value. The 10 chances that a precursor reacts at a collision were 4.2 decades off, too high in 8, which misses, and is no better than guessing one value for all (rev-vdW-DF2 was 4.0 decades off, too high in 8, and misses). About half of those references are our estimates from the dose that saturates a face, whereas the calculation is for its best site. The 12 chances that H₂ or CH₄ reacts at a collision with a metal were 1.6 decades off, too high in 12, which passes (rev-vdW-DF2 was 1.0 decades off, too high in 10, and passes). The 43 full layers' densities were 27% off, which misses. On metals the outcome was right for 42 of 43 molecules that react on heating, and 18 of 27 that leave whole, which misses. Another 5 of its slowest cases hadn't ended. No rate was checked for a precursor of Mo, Ru or Hf, on a native oxide, or for any precursor on a layer.", "definitions": "Energies are electronic ones, in eV, with no zero-point term. A binding energy, a top and a reaction energy count from the surface and the molecule apart, and are negative where they lie lower. A reaction's top is its highest saddle, or what stands in for one, and its products may lie higher still. Its barrier is that top above the whole molecule's bound state, as it's given. No barrier was searched between that state and the gas or a path's start, so the desorption barrier is taken as the binding's size. A reaction's values are those of the site where its path was followed, and its product may lie lower at another. A table of the fastest reaction's rates takes each method's own fastest at each temperature. But on a layer each reaction's way in from the gas was followed too, and gives the top where it's the harder step. A layer's loss counts from the intact layer, with any co-reactant apart. It's that of one of the better-held molecules, so a weaker one may go sooner, and the last ones later. A method that has no value for it is given r²SCAN+rVV10's in the fates. Those and the uptakes are a freshly dosed layer's, before any co-reactant. A star marks what is bound to the surface, and ·H a molecule or ligand that has taken up a hydrogen.", "rates": {"about": "Rates are by transition-state theory, from each named method's energies on r²SCAN+rVV10's structures, with a value for each temperature. The spread is the range of the methods' logarithms. rev-vdW-DF2 and optB88-vdW are close kin, so their agreement shows little. Gases are ideal, with their translation, rigid rotation, symmetry number and spin. Calculated vibrations are r²SCAN+rVV10's harmonic ones, of the whole molecule and of the surface's light atoms that it engages. A small imaginary one counts as real, and any under 50 cm⁻¹ is raised to that. Vibrations from the clean face are r²SCAN+rVV10's harmonic ones for the same sort of state without the inhibitor, so they leave out any entropy that crowding takes. Estimated vibrations come from a rule of ours, which turns a gas's rigid motions into soft vibrations and is fitted to calculated ones, so their prefactors are only typical ones. On 919 calculated states, most of them outside that fit, it misses the free energy's thermal part by 12% on average (about 13-fold in a rate at 280 °C), and by far more with bulky ligands, so it's shifted to match a like calculated state where there is one. Every site is taken to cover 0.2 nm², to match the calculated one, to ignore its neighbours and to trap each molecule that strikes it while it's empty. Desorption follows from that by detailed balance. “At once” marks a constant over kT/h, about 10¹³ s⁻¹, where this theory fails and no spread is given. A reaction's rate is how fast an unreacted site is converted for good, if that were its only reaction. A product can fall back until its by-product leaves, or until a further step uses it up, which is assumed to take a second. Only the time that a site spends unreacted is counted, so a rate can exceed that step's. A reaction with no barrier, whose product lies below the bound molecule, is taken straight from the gas, with no wait as that molecule, so its rate is an upper limit. A layer's group that leaves as a molecule counts as lost only once it's in the gas. An H atom that splits off an arriving molecule on a metal is assumed not to return. The rate includes the wait for a molecule, so it can't exceed the collisions, and methods that all reach that limit may still differ on the barrier. Tunnelling, other conformers and a weakly bound molecule's free gliding are left out, so the spread isn't the whole error. These are single steps on an ideal face, and not rates of growth.", "celsius": [250, 400, 550], "pressures_Pa": {"precursor": 10, "inhibitor": 100, "co-reactant": 100}}, "surfaces": {"Pt(111)": {"is": "bare Pt(111)", "work_function_eV": {"r²SCAN+rVV10": 5.82}}, "HfO₂": {"is": "amorphous HfO₂ with 6.7 OH per nm²", "note": "This is one patch of 1.2 nm² of one glass, whose sites differ from each other and from other patches'.", "slab's_band_edges_from_the_vacuum_eV": {"r²SCAN+rVV10": {"highest_filled": -5.69}, "HSE06-D3(BJ)": {"highest_filled": -6.39, "lowest_empty": -1.07}}}}, "precursor_on_the_clean_surfaces": {"Pt(111)": {"cell": "1.07 nm², 64 atoms before the gas, 3×3 k-points and 570 eV", "doubts": ["Some of these results are doubtful; see the notes after them."], "whole_molecule": {"held_by": "3 bonds between its Mo and the face's Pt, 2 bonds between its Cl and the face's Pt and 1 bond between its O and the face's Pt", "shortest_distances_Å": {"its Mo to the face's Pt": 2.48, "its Cl to the face's Pt": 2.33, "its O to the face's Pt": 2.1}, "its_most_stretched_bond": "Mo–Cl, by 22%", "bader_charge_of_the_bound_molecule_e": -0.21, "binding_energy_eV": {"r²SCAN+rVV10": -1.71, "rev-vdW-DF2": -1.19, "optB88-vdW": -1.2, "spread": "0.52 eV (30%)"}, "vibrations": "calculated", "desorption": {"log10_prefactor_per_second_at_400_C": 17.3, "log10_rate_constant_per_second": {"r²SCAN+rVV10": [2.1, 5.5, 7.7], "rev-vdW-DF2": [7.1, 9.4, 10.8], "optB88-vdW": [7.0, 9.3, 10.8], "spread": [5.0, 3.9, 3.1]}}}, "fastest_reaction_by_r²SCAN+rVV10_at_400_C": {"equation": "MoO₂Cl₂ → MoO₂Cl* + Cl*", "doubts": ["Some of these results are doubtful; see the notes after them."], "sort": "scission of its Mo–Cl bond", "lengths_at_its_top_Å": {"Mo–Cl, parting": 3.73}, "bader_charge_of_the_gas's_atoms_at_its_end_e": -0.18, "barrier_eV": {"r²SCAN+rVV10": 0.12, "rev-vdW-DF2": 0.1, "optB88-vdW": 0.1, "spread": "0.02 eV (17%)"}, "reaction_energy_eV": {"r²SCAN+rVV10": -1.91, "rev-vdW-DF2": -1.33, "optB88-vdW": -1.3, "spread": "0.61 eV (32%)"}, "vibrations": "calculated", "log10_prefactor_per_second_at_400_C": 13.2, "notes_on_the_results": {"doubts": ["By r²SCAN+rVV10 at 400 °C its product mostly falls back, so its rate rests on the assumed further step, and would be higher if that is quicker, as when its parts move apart on the metal or one of them desorbs.", "Another proposed path, which might be lower, came to nothing in DFT.", "One of its bonds parts where no saddle was located, so its saddle is that of another stage."]}}, "log10_rate_of_the_fastest_reaction_per_site_per_second": {"r²SCAN+rVV10": [2.3, 0.5, -1.9], "rev-vdW-DF2": [-1.1, -3.8, -5.4], "optB88-vdW": [-4.0, -5.6]}, "notes_on_the_results": {"doubts": ["The bound molecule has a bond far longer than in the gas (Mo–Cl, by 22%), so it's only loosely called whole.", "The program warned of the electronic state or energy of the bound molecule (unconfirmed nonmagnetic state)."]}}, "HfO₂": {"cell": "1.19 nm², 105 atoms before the gas, 1×1 k-points and 540 eV", "doubts": ["Some of these results are doubtful; see the notes after them."], "whole_molecule": {"held_by": "2 bonds between its Mo and the face's O, 1 bond between its O and the face's Hf, 1 hydrogen bond between its Cl and the face's H and 1 hydrogen bond between its O and the face's H", "shortest_distances_Å": {"its Mo to the face's O": 2.07, "its O to the face's Hf": 2.21, "its Cl to the face's H": 2.14}, "its_most_stretched_bond": "Mo–Cl, by 9%", "bader_charge_of_the_bound_molecule_e": -0.22, "binding_energy_eV": {"r²SCAN+rVV10": -1.92, "rev-vdW-DF2": -1.5, "optB88-vdW": -1.7, "HSE06-D3(BJ)": -1.88, "ωB97M-V": -1.86, "spread": "0.42 eV (22%)"}, "vibrations": "calculated", "desorption": {"log10_prefactor_per_second_at_400_C": 18.1, "log10_rate_constant_per_second": {"r²SCAN+rVV10": [0.8, 4.7, 7.1], "rev-vdW-DF2": [4.8, 7.8, 9.7], "optB88-vdW": [3.0, 6.4, 8.5], "HSE06-D3(BJ)": [1.3, 5.0, 7.4], "ωB97M-V": [5.1, 7.5]}}}, "fastest_reaction_by_r²SCAN+rVV10_at_400_C": {"equation": "O–H* + MoO₂Cl₂ → O–MoO₂Cl* + HCl", "doubts": ["Some of these results are doubtful; see the notes after them."], "sort": "exchange of its Cl with the face's O–H", "lengths_at_its_top_Å": {"O–H, parting": 1.37, "H–Cl, forming": 1.44, "Mo–O, forming": 1.89}, "barrier_eV": {"r²SCAN+rVV10": 0.59, "rev-vdW-DF2": 0.48, "optB88-vdW": 0.54, "HSE06-D3(BJ)": 0.46, "ωB97M-V": 0.71, "spread": "0.25 eV (42%)"}, "reaction_energy_with_the_by_product_in_the_gas_eV": {"r²SCAN+rVV10": -1.02, "rev-vdW-DF2": -0.77, "optB88-vdW": -0.89, "HSE06-D3(BJ)": -1.1, "ωB97M-V": -1.01, "spread": "0.33 eV (32%)"}, "the_same_with_the_product_settled_to_a_lower_form_which_the_rates_do_not_use_eV": {"r²SCAN+rVV10": -1.22, "rev-vdW-DF2": -0.93, "optB88-vdW": -1.05, "HSE06-D3(BJ)": -1.31, "ωB97M-V": -1.21, "spread": "0.38 eV (31%)"}, "desorption_barrier_of_the_by_product_eV": {"r²SCAN+rVV10": 0.36, "rev-vdW-DF2": 0.33, "optB88-vdW": 0.36, "HSE06-D3(BJ)": 0.38, "ωB97M-V": 0.28, "spread": "0.10 eV (28%)"}, "vibrations": "calculated", "log10_prefactor_per_second_at_400_C": 12.4, "notes_on_the_results": {"doubts": ["An approximate top stands in for its transition state, so its rate is rough.", "Its top is a saddle that a separate search of ours found, and wasn't converged again here."]}}, "log10_rate_of_the_fastest_reaction_per_site_per_second": {"r²SCAN+rVV10": [4.2, 4.2, 4.1], "rev-vdW-DF2": [4.2, 4.2, 4.0], "optB88-vdW": [4.2, 4.2, 4.1], "HSE06-D3(BJ)": [4.2, 4.2, 4.1], "ωB97M-V": [4.2, 4.2, 4.1], "spread": [0.0, 0.0, 0.1]}, "other_reactions": [{"equation": "MoO₂Cl₂ → MoO₂Cl* + Cl*", "doubts": ["Some of these results are doubtful; see the notes after them."], "r²SCAN+rVV10": {"reaction_energy_eV": -1.87}, "notes_on_the_results": {"doubts": ["At 400 °C its product mostly falls back.", "One of its bonds parts where no saddle was located, so its saddle is that of another stage.", "Its saddle is very loose, or another motion's."]}}, {"equation": "O–H* + MoO₂Cl₂ → O–MoOCl₂(OH)*", "doubts": ["Some of these results are doubtful; see the notes after them."], "r²SCAN+rVV10": {"reaction_energy_eV": -1.96}, "notes_on_the_results": {"doubts": ["At 400 °C its product mostly falls back.", "Its reaction energy is that of a lower form of the product, to which no way was calculated."]}}], "notes_on_the_results": {"doubts": ["D3's coefficients for Mo switch near these structures, by a step of about 0.09 eV for each such atom, so HSE06-D3(BJ)'s values are less sure."]}}}, "inhibitor_on_the_clean_surfaces": {"Pt(111)": {"cell": "1.07 nm², 64 atoms before the gas, 3×3 k-points and 570 eV", "doubts": ["Some of these results are doubtful; see the notes after them."], "whole_molecule": {"held_by": "1 bond between its O and the face's Pt", "shortest_distances_Å": {"its O to the face's Pt": 2.14}, "its_most_stretched_bond": "O–H, by 3%", "bader_charge_of_the_bound_molecule_e": 0.08, "binding_energy_eV": {"r²SCAN+rVV10": -1.63, "rev-vdW-DF2": -1.27, "optB88-vdW": -1.41, "spread": "0.36 eV (22%)"}, "vibrations": "calculated", "desorption": {"log10_prefactor_per_second_at_400_C": 18.9, "log10_rate_constant_per_second": {"r²SCAN+rVV10": [3.6, 7.0, 9.1], "rev-vdW-DF2": [7.1, 9.7, 11.4], "optB88-vdW": [5.7, 8.7, 10.5], "spread": [3.5, 2.7, 2.3]}}}, "fastest_reaction_by_r²SCAN+rVV10_at_400_C": {"equation": "BuPO₃H₂ → O₂P(OH)Bu* + H*, by O–H scission", "doubts": ["Some of these results are doubtful; see the notes after them."], "sort": "scission of its O–H bond", "lengths_at_its_top_Å": {"O–H, parting": 1.47}, "bader_charge_of_the_gas's_atoms_at_its_end_e": -0.42, "barrier_eV": {"r²SCAN+rVV10": 0.66, "rev-vdW-DF2": 0.68, "optB88-vdW": 0.69, "spread": "0.03 eV (5%)"}, "top_eV": {"r²SCAN+rVV10": -0.97, "rev-vdW-DF2": -0.59, "optB88-vdW": -0.72, "spread": "0.38 eV (39%)"}, "vibrations": "calculated", "log10_prefactor_per_second_at_400_C": 12.8, "notes_on_the_results": {"doubts": ["By r²SCAN+rVV10 at 400 °C its H could return within a second, so its rate holds only if that H is carried off."]}}, "log10_rate_of_the_fastest_reaction_per_site_per_second": {"r²SCAN+rVV10": [5.3, 5.0], "rev-vdW-DF2": [5.1, 4.0, 3.1], "optB88-vdW": [5.3, 4.8, 3.9]}, "other_reactions": [{"equation": "BuPO₃H₂ → C₄H₁₀O₃P* + H*, by C–H scission"}], "notes_on_the_results": {"doubts": ["The program warned of the electronic state or energy of the bound molecule (unconfirmed nonmagnetic state)."]}}, "HfO₂": {"cell": "1.19 nm², 105 atoms before the gas, 1×1 k-points and 540 eV", "whole_molecule": {"held_by": "1 bond between its O and the face's Hf and 2 hydrogen bonds between its H and the face's O", "shortest_distances_Å": {"its O to the face's Hf": 2.17, "its H to the face's O": 1.44}, "its_most_stretched_bond": "O–H, by 10%", "bader_charge_of_the_bound_molecule_e": -0.06, "binding_energy_eV": {"r²SCAN+rVV10": -2.2, "rev-vdW-DF2": -1.91, "optB88-vdW": -2.15, "HSE06-D3(BJ)": -2.32, "ωB97M-V": -2.15, "spread": "0.41 eV (19%)"}, "vibrations": "calculated", "desorption": {"log10_prefactor_per_second_at_400_C": 20.7, "log10_rate_constant_per_second": {"r²SCAN+rVV10": [-0.3, 4.4, 7.3], "rev-vdW-DF2": [2.5, 6.5, 9.1], "optB88-vdW": [0.1, 4.7, 7.6], "HSE06-D3(BJ)": [-1.5, 3.4, 6.6], "ωB97M-V": [0.2, 4.8, 7.6], "spread": [4.0, 3.1, 2.5]}}}, "fastest_reaction_by_r²SCAN+rVV10_at_400_C": {"equation": "OH* + BuPO₃H₂ → O₂P(OH)Bu* + H₂O", "doubts": ["Some of these results are doubtful; see the notes after them."], "sort": "condensation of its O–H with the face's O–H group", "lengths_at_its_top_Å": {"O–H, parting": 1.61, "H–O, forming": 0.99, "Hf–O, forming": 2.83}, "barrier_eV": {"r²SCAN+rVV10": 0.11, "rev-vdW-DF2": 0.13, "optB88-vdW": 0.13, "HSE06-D3(BJ)": 0.15, "ωB97M-V": 0.07, "spread": "0.08 eV (73%)"}, "top_eV": {"r²SCAN+rVV10": -2.09, "rev-vdW-DF2": -1.78, "optB88-vdW": -2.03, "HSE06-D3(BJ)": -2.18, "ωB97M-V": -2.08, "spread": "0.40 eV (19%)"}, "vibrations": "calculated and estimated", "log10_prefactor_per_second_at_400_C": 12.7, "notes_on_the_results": {"doubts": ["Another proposed path, which might be lower, came to nothing in DFT.", "One of its bonds parts where no saddle was located, so its saddle is that of another stage."]}}, "log10_rate_of_the_fastest_reaction_per_site_per_second": {"r²SCAN+rVV10": [5.3], "rev-vdW-DF2": [5.3], "optB88-vdW": [5.3], "HSE06-D3(BJ)": [5.3], "ωB97M-V": [5.3]}, "other_reactions": [{"equation": "BuPO₃H₂ → PC₄H₁₀O₃* + H*", "notes_on_the_results": {"doubts": ["No barrier was found.", "At 400 °C its product mostly falls back."]}}, {"equation": "BuPO₃H₂ → O₂P(OH)Bu* + H*, by O–H scission", "doubts": ["Some of these results are doubtful; see the notes after them."], "r²SCAN+rVV10": {"top_eV": -2.2}, "notes_on_the_results": {"doubts": ["At 400 °C its product mostly falls back.", "Another proposed path, which might be lower, came to nothing in DFT."]}}]}}, "inhibitor_layers": {"Pt(111)": {"form": "a layer of PC₄H₁₀O₃ from BuPO₃H₂, held by C–Pt bonds (BuPO₃H₂ → PC₄H₁₀O₃* + ½ H₂)", "molecules_in_the_cell": 8, "molecules_per_nm2": 4.8, "height_Å": 7.8, "bonds_to_the_face": {"C–Pt": {"for_each_molecule": 1.0, "mean_Å": 2.07}}, "share_of_the_face_hidden_from_above": 1.0, "widest_opening_from_above_Å": 0.2, "energy_of_adding_the_first_eV": {"r²SCAN+rVV10": -1.19, "rev-vdW-DF2": -0.79, "optB88-vdW": -0.89, "spread": "0.40 eV (34%)"}, "loss_by_heat": {"equation": "C₄H₁₀O₃P* → C₄H₉O₃P + H*", "doubts": ["An acid's layer on a metal may also decompose by P–O or C–H scission, which wasn't searched, and so may go far sooner than this."], "note": "In r²SCAN+rVV10 its top is crossed far faster than this, and the rate is set by the escape of what leaves.", "reaction_energy_with_the_by_product_in_the_gas_eV": {"r²SCAN+rVV10": 3.19, "rev-vdW-DF2": 2.91, "optB88-vdW": 3.23, "spread": "0.32 eV (10%)"}, "vibrations": "calculated"}, "loss_by_H₂": {"equation": "C₄H₁₀O₃P* + H₂ → BuPO₃H₂ + H*", "doubts": ["Some of these results are doubtful; see the notes after them."], "top_eV": {"rev-vdW-DF2": 0.38, "optB88-vdW": 0.42}, "reaction_energy_with_the_by_product_in_the_gas_eV": {"r²SCAN+rVV10": 1.3, "rev-vdW-DF2": 1.21, "optB88-vdW": 1.64, "spread": "0.43 eV (33%)"}, "vibrations": "calculated", "notes_on_the_results": {"doubts": ["Its saddle is very loose, or another motion's.", "This is of H₂'s binding. No bound state of the whole molecule was found."]}}}, "HfO₂": {"form": "a layer of PC₄H₁₀O₃ from BuPO₃H₂, held by O–Hf bonds, in place of some of the face's OH (BuPO₃H₂ + OH* → PC₄H₁₀O₃* + H₂O)", "doubts": ["Some of these results are doubtful; see the notes after them."], "molecules_in_the_cell": 4, "molecules_per_nm2": 3.3, "height_Å": 5.4, "bonds_to_the_face": {"O–Hf": {"for_each_molecule": 2.0, "mean_Å": 2.19}}, "hydrogen_bonds": {"the face's O–H to its O": {"for_each_molecule": 0.5, "mean_Å": 2.08}, "its O–H to the face's O": {"for_each_molecule": 0.5, "mean_Å": 1.73}}, "share_of_the_face_hidden_from_above": 0.93, "widest_opening_from_above_Å": 1.6, "widest_opening_with_one_missing_Å": 3.3, "face's_protons_left_in_the_cell": {"O–H": 4}, "energy_of_adding_the_first_eV": {"r²SCAN+rVV10": -2.15, "rev-vdW-DF2": -1.81, "optB88-vdW": -2.03, "HSE06-D3(BJ)": -2.25, "ωB97M-V": -2.28, "spread": "0.47 eV (22%)"}, "loss_by_heat": {"equation": "C₄H₁₀O₃P* + H* → BuPO₃H₂", "doubts": ["Some of these results are doubtful; see the notes after them."], "note": "In r²SCAN+rVV10 its top is crossed far faster than this, and the rate is set by the escape of what leaves.", "reaction_energy_with_the_by_product_in_the_gas_eV": {"r²SCAN+rVV10": 4.0, "rev-vdW-DF2": 3.52, "optB88-vdW": 3.91, "HSE06-D3(BJ)": 4.0, "ωB97M-V": 4.18, "spread": "0.66 eV (16%)"}, "vibrations": "calculated and estimated", "notes_on_the_results": {"doubts": ["Its top has no imaginary vibration among the atoms that were moved, so it's very flat, or needs more of the face to move.", "The layer is crowded, in that its weakest molecule gains up to 0.8 eV less than a lone one in r²SCAN+rVV10. Any one molecule's loss can relieve that, so a fast loss may only thin the layer."]}}, "loss_by_H₂": {"equation": "C₄H₁₀O₃P* + H₂ → BuPO₃H₂ + H*", "doubts": ["Some of these results are doubtful; see the notes after them."], "top_eV": {"r²SCAN+rVV10": 1.83, "rev-vdW-DF2": 1.88, "optB88-vdW": 1.94, "HSE06-D3(BJ)": 1.77, "ωB97M-V": 1.79, "spread": "0.17 eV (9%)"}, "reaction_energy_with_the_by_product_in_the_gas_eV": {"r²SCAN+rVV10": 3.77, "rev-vdW-DF2": 3.45, "optB88-vdW": 3.79, "HSE06-D3(BJ)": 3.72, "ωB97M-V": 3.8, "spread": "0.35 eV (9%)"}, "vibrations": "calculated", "notes_on_the_results": {"doubts": ["The layer is crowded, in that its weakest molecule gains up to 0.8 eV less than a lone one in r²SCAN+rVV10. Any one molecule's loss can relieve that, so a fast loss may only thin the layer."]}}, "notes_on_the_results": {"doubts": ["A proton moved as the first molecule relaxed, so that its energy is that of PC₄H₉O₃, and not quite its equation's.", "Its first molecule's energy is -2.15 eV in r²SCAN+rVV10, where the separate calculation of its reactions on the clean face gave -1.65, at another site or in another pose or cell."]}}}, "precursor_on_a_full_layer": {"Pt(111)": {"note": "These take the layer as given, though r²SCAN+rVV10 doesn't show it to stay at 550 °C.", "cell": "1.67 nm², with 244 atoms in the slab and its layer, 2×2 k-points and a cutoff of 570 eV", "whole_molecule": {"held_by": "bonding of its Mo to an inhibitor's O and hydrogen bonding of its O to an inhibitor's H", "shortest_distances_Å": {"its O to an inhibitor's H": 1.61, "its Mo to an inhibitor's O": 2.15}, "height_of_its_Mo_above_the_undisturbed_layer's_highest_heavy_atom_Å": 1.2, "bader_charge_of_the_bound_molecule_e": -0.07, "binding_energy_eV": {"r²SCAN+rVV10": -0.78, "rev-vdW-DF2": -0.56, "optB88-vdW": -0.73, "spread": "0.22 eV (28%)"}, "vibrations": "estimated", "desorption": {"log10_prefactor_per_second_at_400_C": 17.4, "log10_rate_constant_per_second": {"r²SCAN+rVV10": [10.5, 12.1, 13.0], "rev-vdW-DF2": [12.7, "at once", "at once"], "optB88-vdW": [11.0, 12.5, "at once"], "spread": [2.2, null, null]}}}, "fastest_reaction_by_r²SCAN+rVV10_at_400_C": {"equation": "[C₄H₉O₃P]H* + MoO₂Cl₂ → [C₄H₉O₃P]MoO₂Cl* + HCl, where the inhibitor's group is in square brackets", "doubts": ["Some of these results are doubtful; see the notes after them."], "sort": "an attack at the inhibitor's own O–H, with the precursor bonding to that group's free O", "lengths_at_its_top_Å": {"O–H, parting": 2.0, "H–Cl, forming": 1.31, "Mo–O, forming": 1.92}, "reaction_energy_with_the_by_product_in_the_gas_eV": {"r²SCAN+rVV10": 0.38, "rev-vdW-DF2": 0.55, "optB88-vdW": 0.39, "spread": "0.17 eV (45%)"}, "desorption_barrier_of_the_by_product_eV": {"r²SCAN+rVV10": 0.31, "rev-vdW-DF2": 0.27, "optB88-vdW": 0.31, "spread": "0.04 eV (13%)"}, "vibrations": "estimated", "log10_prefactor_per_second_at_400_C": 13.2, "notes_on_the_results": {"doubts": ["Its product's acid group has another O that could also bond to the Mo. That chelate wasn't searched for, and may be lower."]}}}, "HfO₂": {"cell": "1.19 nm², with 169 atoms in the slab and its layer, 1×1 k-points and a cutoff of 540 eV", "doubts": ["Some of these results are doubtful; see the notes after them."], "not_searched": ["The clean face's reaction O–H* + MoO₂Cl₂ → O–MoOCl₂(OH)* wasn't searched here."], "whole_molecule": {"held_by": "bonding of its Mo to an inhibitor's O and hydrogen bonding of its O to an inhibitor's H", "shortest_distances_Å": {"its O to an inhibitor's H": 2.0, "its Mo to an inhibitor's O": 2.16}, "height_of_its_Mo_above_the_undisturbed_layer's_highest_heavy_atom_Å": -1.2, "bader_charge_of_the_bound_molecule_e": -0.13, "binding_energy_eV": {"r²SCAN+rVV10": -0.76, "rev-vdW-DF2": -0.51, "optB88-vdW": -0.77, "HSE06-D3(BJ)": -0.82, "ωB97M-V": -0.84, "spread": "0.33 eV (43%)"}, "vibrations": "estimated", "desorption": {"log10_prefactor_per_second_at_400_C": 17.8, "log10_rate_constant_per_second": {"r²SCAN+rVV10": [11.2, 12.7, "at once"], "rev-vdW-DF2": ["at once", "at once", "at once"], "optB88-vdW": [11.1, 12.6, "at once"], "HSE06-D3(BJ)": [10.7, 12.3, "at once"], "ωB97M-V": [10.5, 12.1, 13.2]}}}, "fastest_reaction_by_r²SCAN+rVV10_at_400_C": {"equation": "[C₄H₉O₃P]H* + MoO₂Cl₂ → [C₄H₉O₃P]MoO₂Cl* + HCl, where the inhibitor's group is in square brackets", "doubts": ["Some of these results are doubtful; see the notes after them."], "sort": "an attack at the inhibitor's own O–H", "lengths_at_its_top_Å": {"O–H, parting": 1.25, "H–Cl, forming": 1.52, "Mo–O, forming": 2.15}, "reaction_energy_with_the_by_product_in_the_gas_eV": {"r²SCAN+rVV10": -0.01, "rev-vdW-DF2": 0.14, "optB88-vdW": -0.05, "HSE06-D3(BJ)": -0.13, "ωB97M-V": -0.23, "spread": "0.37 eV"}, "desorption_barrier_of_the_by_product_eV": {"r²SCAN+rVV10": 0.31, "rev-vdW-DF2": 0.29, "optB88-vdW": 0.34, "HSE06-D3(BJ)": 0.31, "ωB97M-V": 0.26, "spread": "0.08 eV (26%)"}, "vibrations": "calculated and estimated", "log10_prefactor_per_second_at_400_C": 13.3, "notes_on_the_results": {"doubts": ["Its saddle wasn't followed down to the reactants and the products."]}}, "other_reactions": [{"equation": "O–H* + MoO₂Cl₂ → O–MoO₂Cl* + HCl"}, {"equation": "MoO₂Cl₂ → MoO₂Cl* + Cl*", "doubts": ["Some of these results are doubtful; see the notes after them."], "notes_on_the_results": {"doubts": ["At 400 °C its product mostly falls back.", "Its saddle wasn't followed down to the reactants and the products.", "Other bonds changed too, or an inhibitor was pushed up, and the energies include that."]}}], "notes_on_the_results": {"doubts": ["A proton of the surface has already moved in the bound state, from which no path was searched, so a barrier from it is an upper limit, and a rate that waits on it a lower one.", "The search met a form of the layer that lies 0.42 eV below the one that it was given, and its energies count from that.", "Other bonds changed too, or an inhibitor was pushed up, and the energies include that.", "D3's coefficients for Mo switch near these structures, by a step of about 0.13 eV for each such atom, so HSE06-D3(BJ)'s values are less sure."]}}}, "precursor_on_a_layer_with_one_molecule_missing": {"Pt(111)": {"note": "These take the layer as given, though r²SCAN+rVV10 doesn't show it to stay at 550 °C.", "cell": "1.67 nm², with 226 atoms in the slab and its layer, 2×2 k-points and a cutoff of 570 eV", "doubts": ["Some of these results are doubtful; see the notes after them."], "not_searched": ["No further reaction was searched, since in the learned potential the precursor reacts freely with the face itself."], "whole_molecule": {"held_by": "bonding of its Mo to an inhibitor's O and hydrogen bonding of its Cl to an inhibitor's H", "shortest_distances_Å": {"its Cl to an inhibitor's H": 2.05, "its Mo to an inhibitor's O": 2.1}, "height_of_its_Mo_above_the_undisturbed_layer's_highest_heavy_atom_Å": -1.7, "bader_charge_of_the_bound_molecule_e": -0.16, "binding_energy_eV": {"r²SCAN+rVV10": -1.79, "rev-vdW-DF2": -1.45, "optB88-vdW": -1.83, "spread": "0.38 eV (21%)"}, "vibrations": "estimated", "desorption": {"log10_prefactor_per_second_at_400_C": 17.4, "log10_rate_constant_per_second": {"r²SCAN+rVV10": [0.8, 4.5, 6.9], "rev-vdW-DF2": [4.1, 7.1, 8.9], "optB88-vdW": [0.4, 4.2, 6.6], "spread": [3.7, 2.9, 2.3]}}}, "fastest_reaction_by_r²SCAN+rVV10_at_400_C": {"equation": "MoO₂Cl₂ → MoO₂Cl* + Cl*", "doubts": ["Some of these results are doubtful; see the notes after them."], "sort": "scission of its Mo–Cl bond", "lengths_at_its_top_Å": {"Mo–Cl, parting": 3.1}, "barrier_eV": {"r²SCAN+rVV10": 0.73, "optB88-vdW": 0.84}, "top_eV": {"r²SCAN+rVV10": -1.06, "rev-vdW-DF2": -0.7, "optB88-vdW": -1.0, "spread": "0.36 eV (34%)"}, "reaction_energy_eV": {"r²SCAN+rVV10": -1.56, "rev-vdW-DF2": -1.05, "optB88-vdW": -1.27, "spread": "0.51 eV (33%)"}, "vibrations": "from the clean face and estimated", "log10_prefactor_per_second_at_400_C": 13.2, "notes_on_the_results": {"doubts": ["By r²SCAN+rVV10 at 400 °C its product mostly falls back, so its rate rests on the assumed further step, and would be higher if that is quicker, as when its parts move apart on the metal or one of them desorbs.", "Its saddle wasn't followed down to the reactants and the products.", "The search met a form of the layer that lies 0.32 eV below the one that it was given, and its energies count from that.", "Other bonds changed too, or an inhibitor was pushed up, and the energies include that."]}}, "log10_rate_of_the_fastest_reaction_per_site_per_second": {"r²SCAN+rVV10": [-2.3, -2.2, -4.0], "rev-vdW-DF2": [-4.2, -5.9, -7.2], "optB88-vdW": [-5.5, -4.5, -5.8], "spread": [3.2, 3.7, 3.2]}, "notes_on_the_results": {"doubts": ["A proton of the surface has already moved in the bound state, from which no path was searched, so a barrier from it is an upper limit, and a rate that waits on it a lower one.", "The search met a form of the layer that lies 0.32 eV below the one that it was given, and its energies count from that.", "Other bonds changed too, or an inhibitor was pushed up, and the energies include that."]}}, "HfO₂": {"cell": "1.19 nm², with 153 atoms in the slab and its layer, 1×1 k-points and a cutoff of 540 eV", "doubts": ["Some of these results are doubtful; see the notes after them."], "not_searched": ["The clean face's reaction O–H* + MoO₂Cl₂ → O–MoOCl₂(OH)* wasn't searched here."], "whole_molecule": {"held_by": "bonding of its Mo to an inhibitor's O, bonding of its Mo to the face's O and hydrogen bonding of its Cl to an inhibitor's H", "shortest_distances_Å": {"its Cl to an inhibitor's H": 2.14, "its Mo to the face's O": 2.49, "its Mo to an inhibitor's O": 2.18}, "height_of_its_Mo_above_the_undisturbed_layer's_highest_heavy_atom_Å": -2.3, "bader_charge_of_the_bound_molecule_e": -0.11, "binding_energy_eV": {"r²SCAN+rVV10": -1.1, "rev-vdW-DF2": -0.83, "optB88-vdW": -1.07, "HSE06-D3(BJ)": -1.26, "spread": "0.43 eV (39%)"}, "vibrations": "estimated", "desorption": {"log10_prefactor_per_second_at_400_C": 18.1, "log10_rate_constant_per_second": {"r²SCAN+rVV10": [8.1, 10.4, 11.8], "rev-vdW-DF2": [10.8, 12.4, "at once"], "optB88-vdW": [8.4, 10.6, 12.0], "HSE06-D3(BJ)": [6.6, 9.2, 10.8], "spread": [4.2, 3.2, null]}}}, "fastest_reaction_by_r²SCAN+rVV10_at_400_C": {"equation": "O–H* + MoO₂Cl₂ → O–MoO₂Cl* + HCl", "sort": "exchange of its Cl with the face's O–H", "lengths_at_its_top_Å": {"O–H, parting": 1.49, "Mo–O, forming": 2.02}, "barrier_eV": {"r²SCAN+rVV10": 0.87, "rev-vdW-DF2": 0.82, "optB88-vdW": 0.85, "HSE06-D3(BJ)": 0.94, "spread": "0.12 eV (14%)"}, "top_eV": {"r²SCAN+rVV10": -0.24, "rev-vdW-DF2": -0.01, "optB88-vdW": -0.22, "HSE06-D3(BJ)": -0.32, "spread": "0.31 eV (129%)"}, "reaction_energy_with_the_by_product_in_the_gas_eV": {"r²SCAN+rVV10": -0.47, "rev-vdW-DF2": -0.29, "optB88-vdW": -0.45, "HSE06-D3(BJ)": -0.63, "spread": "0.34 eV (72%)"}, "desorption_barrier_of_the_by_product_eV": "The products lie under 0.1 eV higher apart than where the path ended, which may be a strained state.", "vibrations": "calculated and from the clean face and estimated", "log10_prefactor_per_second_at_400_C": 13.2}, "log10_rate_of_the_fastest_reaction_per_site_per_second": {"r²SCAN+rVV10": [1.5, 0.9, 0.6], "rev-vdW-DF2": [-0.8, -0.8, -0.8], "optB88-vdW": [1.3, 0.7, 0.4], "HSE06-D3(BJ)": [2.3, 1.6, 1.1], "spread": [3.1, 2.4, 1.9]}, "other_reactions": [{"equation": "MoO₂Cl₂ → MoO₂Cl* + Cl*", "r²SCAN+rVV10": {"reaction_energy_eV": -1.14}, "notes_on_the_results": {"doubts": ["At 400 °C its product mostly falls back."]}}, {"equation": "[C₄H₉O₃P]H* + MoO₂Cl₂ → [C₄H₉O₃P]MoOCl₂(OH)*, where the inhibitor's group is in square brackets", "r²SCAN+rVV10": {"top_eV": 0.3, "reaction_energy_eV": -0.92}, "notes_on_the_results": {"doubts": ["At 400 °C its product mostly falls back."]}}], "notes_on_the_results": {"doubts": ["D3's coefficients for Mo switch near these structures, by a step of about 0.11 eV for each such atom, so HSE06-D3(BJ)'s values are less sure."]}}}, "comparison": {"about": "These are calculated steps on ideal slabs, and no forecast of whether or where a film grows, even where the methods agree. A rule that we built on such steps called 22 of 50 published cases of selective deposition rightly (44%), where always saying “no selectivity” gets 25. What follows comes from the same states as the rates above. The precursor's uptake is how often an empty site gains it for at least a second. Where the bound molecule stays that long, every collision is assumed to count, less any that a calculated saddle before that state turns back. Otherwise it's the collisions times the chance of its likeliest reaction that leaves its central atom there. It has a range where a product can fall back or carry that atom off, or where the whole molecule, if it ignored its neighbours, would fill most sites but leaves within a second, as the further step that uses that state up takes a second or no time. Where r²SCAN+rVV10 has a by-product leave within that second, its calculated exit is the further step, and gives no range. By our own criterion the inhibitor stays where a lone molecule takes the layer's form within 100 s at 100 Pa, and then can't return to the gas within a second. A form that loses an H to a metal, or an acidic one to a bare metallic nitride's N or a metal's adsorbed O (whose hop to the metal is assumed), stays instead unless it's over 0.2 eV uphill in free energy, with that H adsorbed or gone as H₂ at 0.1 Pa, and always where we lack the H's energy. The layer is then taken to be complete, unless heat removes one of its molecules, or takes one over the top of a scission on a metal (other than a β hydrogen's), within a second, which may only thin it, and the precursor then has no rate. Nor has it where a form that wouldn't last crosses such a top, or loses one of two fragments other than H, sooner than it returns to the gas. Otherwise, where no form stays the surface is taken to be clean, though a few molecules may still break there, and where only another form does, whose layer wasn't calculated, the precursor has no rate. A layer is full by our own cut-off on what a further molecule gains, and a missing molecule's site is as it was before the inhibitor came. Further bonds, cross-links and reactions of a molecule's leftover ligands are left out, and only a few sorts of loss were searched. A form that has given off a by-product is assumed not to return, though on a hydroxylated oxide it might, by taking a neighbouring OH's proton.", "the_inhibitor's_fate": {"Pt(111)": {"note": "These leave out a possible way of decomposing, which wasn't searched.", "r²SCAN+rVV10": ["stays", "stays", "thins or decomposes"], "rev-vdW-DF2": ["stays", "doesn't stay", "doesn't stay"], "optB88-vdW": ["stays", "has no known fate (its layer's energies and a lone molecule's disagree)", "doesn't stay"]}, "HfO₂": {"r²SCAN+rVV10": ["stays", "stays", "stays"], "rev-vdW-DF2": ["stays", "stays", "stays"], "optB88-vdW": ["stays", "stays", "stays"], "HSE06-D3(BJ)": ["stays", "stays", "stays"], "ωB97M-V": ["stays", "stays", "stays"]}}, "log10_of_the_precursor's_uptake_on_Pt(111)_over_that_on_HfO₂": {"without the inhibitor": {"r²SCAN+rVV10": [-0.2, "-3.6 to 0.0", "-6.0 to 0.0"], "rev-vdW-DF2": ["-5.3 to 0.0", "-7.9 to 0.0", "-9.4 to 0.1"], "optB88-vdW": ["-5.6 to 0.0", "-8.1 to 0.0", "-9.7 to 0.0"], "spread": [5.4, 4.5, 3.7]}}, "at_400_C": {"without the inhibitor": "By r²SCAN+rVV10, on Pt(111) the precursor is taken up by reacting (MoO₂Cl₂ → MoO₂Cl* + Cl*), at about 10^1 s⁻¹, or at about 10^4 s⁻¹ if that product, which can fall back, is used up at once. On Pt(111) part of that reaction's way has no calculated top, so the rate may be too high. On Pt(111) that reaction may have an easier way than the one that is given, so the rate may be too low. On HfO₂ the precursor is taken up by reacting (O–H* + MoO₂Cl₂ → O–MoO₂Cl* + HCl), at very roughly 10^4 s⁻¹. On HfO₂ the top is approximate, so the rate is rough. Its calculated uptake is left undecided between the two by all 3 methods. It's over 1 s⁻¹ on both by r²SCAN+rVV10."}}}